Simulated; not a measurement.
{"film": "amorphous SiOCN with 11% H", "guest": "Cr", "charge": "0", "method": "Plane-wave PAW DFT in our DFT code, at Γ, in fixed periodic cells with one added atom of the guest. Many starts were proposed by a learned potential, and r²SCAN found every structure here, with a cutoff of 330 eV, coarse grids and a held total spin. Energies are single points at those structures, with a free spin and the program's search for lower electronic states, in r²SCAN, r²SCAN+rVV10 and PBEsol at 570 eV, and in HSE06 and DD-PBE0 at 510 eV. (The cutoffs are smooth, and the program's warnings quote their upper ends, 10% higher.) Another method may prefer another site, spin or path than r²SCAN's. DD-PBE0 is PBE0 with 1/ε∞ of exact exchange, here 0.36. A full shell with a wide gap was tested for a magnetic state only in r²SCAN. There is no spin–orbit coupling, and no thermal or zero-point term. A cell's highest filled and lowest empty Kohn–Sham levels are given where they lie at the guest, shifted for its images, which can put them outside the gap.", "cells": "The film is modelled by 5 periodic cells, with no surface, which were chosen from 12 for a low energy and a wide gap. Each was built from chosen groups, with no dangling bond, by Wooten, Winer and Weaire's bond switching on our own rough springs, at a chosen 2.25 g/cm³, so its chemistry is assumed, and a deposited film has more defects. The learned potential PET-MAD-S 1.6 then relaxed each, with or without a brief anneal, and kept whichever of 40 or more local disturbances lowered it, and r²SCAN+rVV10 relaxed it to zero stress. This record uses 3 of them.", "check_against_measurements": "This film and charge haven't been checked. In the method's main check, which it missed, singly charged ions' barriers in SiO₂ and As₂Se₃ were about a quarter too low. Six looser comparisons were from 56% too low to 31% too high, and four disputed or doubtful measurements were missed by factors of 2 to 9.", "known_errors": "Cells' barriers scatter by a median 21% of their mean. A missed chain leaves a barrier too high, and a missed site too low. Searched twice as hard from another seed, 11 barriers under 2.8 eV moved by a mean of 7% (37% at worst). Higher ones are usually too high: 11 moved by a mean of 12% (39% at worst), mostly downwards. The RPA, at r²SCAN's structures, differed from 113 full shells' barriers by a mean of 4%, and VASP's r²SCAN from 14 barriers by 1%. In cells four times as large, 9 barriers at charge +1 moved by a mean of 1.4%, and 3 other saddles weren't found again. Real films have rarer and deeper traps, and other defects, than a few small cells do.", "film_alone": {"atoms_in_a_cell": {"Si": 40, "O": 40, "N": 18, "C": 10, "H": 14}, "density_g_per_cm3": 2.35, "r²SCAN_permittivity_at_Γ_as_a_median_of_three_cells": {"static": 4.79, "optical": 2.75}, "gap_at_Γ_eV": {"r²SCAN": 4.75, "r²SCAN+rVV10": 4.66, "PBEsol": 4.15, "HSE06": 5.63, "DD-PBE0": 7.36}}, "definitions": "A cell's barrier is the highest top on the lowest chain of hops found that takes the guest from its lowest site to a site at least 10 Å away, and counts from the lowest site. The search, in r²SCAN, pulled the guest from the low sites in many directions, ran elastic bands between some of them, converged the saddles that mattered, and relaxed to both sides of each. The other methods were run only at the first site and r²SCAN's one or two highest tops, so they can miss their own highest. It's that atom's own barrier, with no field and no other defect. The charge is the whole cell's, and the barrier has no correction for its images. The film's strain energy is that of its atoms as they stand, with the guest taken away, over the untouched film. Its lasting change compares the last site with the first, each emptied and relaxed. Two of the film's atoms count as bonded up to 0.33 Å over their covalent radii's sum, unless both are Si, Ge, B or P and they share two or more N, O or C neighbours. A bond is listed as broken or made only if their distance also changes by over 0.5 Å, and a metal's contacts with metals, Si or Ge aren't listed.", "this_charge's_mean_energy_over_the_stablest_at_mid-gap_eV": {"r²SCAN": 0.0, "HSE06": 0.0}, "mean_barrier_eV": {"r²SCAN": 2.63, "r²SCAN+rVV10": 2.6, "PBEsol": 2.41, "HSE06": 2.7, "DD-PBE0": 2.82}, "methods_spread_percent_of_r²SCAN's": 16, "methods_agree_on_the_cells'_order": false, "rates": {"about": "log₁₀ of the rate a second of such a move, from each method's mean barrier, with an assumed prefactor of 10¹³ a second, no field, and the film and the charge unchanged. An error of 0.2 eV is 1.5 powers of ten at 400 °C.", "100 °C": {"r²SCAN": -22.5, "r²SCAN+rVV10": -22.1, "PBEsol": -19.5, "HSE06": -23.5, "DD-PBE0": -25.1, "r²SCAN's_slowest_and_fastest_cells": [-26.4, -18.7]}, "400 °C": {"r²SCAN": -6.7, "r²SCAN+rVV10": -6.5, "PBEsol": -5.0, "HSE06": -7.2, "DD-PBE0": -8.1, "r²SCAN's_slowest_and_fastest_cells": [-8.8, -4.5]}}, "by_cell": {"cell 1": {"search": "9 paths that a learned potential proposed, 375 pulls (41 of them drawing together atoms of the film that had lost a bond) and 11 bands met 158 sites and 50 converged saddles, in 15,075 force calls, of which the last 3,696 gained little or nothing.", "barrier_eV": {"r²SCAN": 2.62, "r²SCAN+rVV10": 2.57, "PBEsol": 2.32, "HSE06": 2.72, "DD-PBE0": 2.79}, "r²SCAN": {"lowest_site": {"film's_bonds_changed": {"broken": {"Si–N": 1, "N–H": 1}, "made": {"Si–H": 1}}, "neighbours_Å": "N 1.98, N 2.01, O 2.13, O 2.61", "guest's_Bader_charge_e": 1.36, "cell's_moment_μB": 4.0, "guest's_Hirshfeld_moment_μB": 3.71, "highest_filled_level": {"over_the_film's_valence_edge_eV": 1.56, "share_on_the_guest": 0.71}, "lowest_empty_level": {"over_the_film's_valence_edge_eV": 3.09, "share_on_the_guest": 0.72}, "film's_strain_energy_eV": 5.46, "atoms_within_3.6_Å_of_the_guest_xyz": "N 0.94 -1.73 0.20; N 0.26 0.90 -1.78; O -1.95 0.51 0.70; O -1.18 -1.77 -1.52; Si 0.15 -2.64 -1.00; Si 2.33 -1.71 1.15; Si -1.13 1.64 -2.46; Si 1.75 0.69 -2.61; O 2.16 -0.63 2.40; O 2.93 0.35 -1.56; Si -2.62 -0.26 2.06; Si -2.92 1.63 -0.13; H -1.38 -2.23 2.21; N -1.60 -1.43 2.79"}, "highest_top": {"distance_from_the_lowest_site_Å": 8.2, "film's_bonds_changed_since_then": {"broken": {"Si–H": 1, "N–H": 1}, "made": {"Si–N": 1, "N–H": 1}}, "neighbours_Å": "H 1.62, O 2.01, O 2.32, N 2.32, O 2.37", "guest's_Bader_charge_e": 1.21, "cell's_moment_μB": 4.0, "guest's_Hirshfeld_moment_μB": 3.71, "highest_filled_level": {"over_the_film's_valence_edge_eV": 1.57, "share_on_the_guest": 0.78}, "lowest_empty_level": {"over_the_film's_valence_edge_eV": 3.71, "share_on_the_guest": 0.61}, "film's_strain_energy_eV": 6.35, "atoms_within_3.6_Å_of_the_guest_xyz": "H -0.67 -0.98 1.11; O 0.41 1.43 1.34; O 0.52 -1.17 -1.94; N -1.76 0.11 -1.51; O 0.53 1.24 -1.95; Si -0.37 0.06 -2.60; Si 2.05 1.13 1.73; O -1.44 -2.52 -0.93; O 2.05 -0.40 2.25; Si -0.26 2.92 1.00; H 3.12 0.59 -0.21; Si -2.57 -1.39 -1.24; Si -0.20 -2.65 -1.95; N 3.03 1.43 0.35; Si 0.05 2.82 -2.01; N 0.41 3.50 -0.47"}, "hops": [{"top_eV": 2.49, "neighbours_at_the_top_Å": "N 1.97, N 2.07, O 2.55", "next_site_eV": 0.7, "neighbours_there_Å": "N 1.94, N 1.96, H 2.01, H 2.01", "guest_moves_Å": 3.0, "film's_largest_move_Å": 3.1, "lesser_sites_passed": 4}, {"top_eV": 2.09, "top_is": "the highest point of a pull or a band, as no saddle converged", "neighbours_at_the_top_Å": "H 1.67, H 1.73, N 1.99, O 2.25", "next_site_eV": 1.15, "neighbours_there_Å": "H 1.67, N 2.15, N 2.17, O 2.39", "guest_moves_Å": 0.5, "film's_largest_move_Å": 3.3, "lesser_sites_passed": 1}, {"top_eV": 1.84, "neighbours_at_the_top_Å": "H 1.64, H 2.04, N 2.14, O 2.25", "next_site_eV": 0.82, "neighbours_there_Å": "H 1.64, N 2.03, O 2.42, N 2.45", "guest_moves_Å": 0.2, "film's_largest_move_Å": 1.6}, {"top_eV": 1.61, "neighbours_at_the_top_Å": "H 1.62, N 1.98", "next_site_eV": 1.18, "neighbours_there_Å": "H 1.65, N 2.05, O 2.21, N 2.43", "guest_moves_Å": 2.0, "film's_largest_move_Å": 1.4}, {"top_eV": 2.03, "neighbours_at_the_top_Å": "H 1.59, N 2.12, O 2.12, O 2.17", "next_site_eV": 1.72, "neighbours_there_Å": "H 1.62, N 2.10, O 2.14, O 2.19", "guest_moves_Å": 1.3, "film's_largest_move_Å": 4.0, "lesser_sites_passed": 1}, {"top_eV": 2.62, "neighbours_at_the_top_Å": "H 1.62, O 2.01, O 2.32, N 2.32, O 2.37", "next_site_eV": 1.87, "neighbours_there_Å": "H 1.64, N 2.07, O 2.14, O 2.35", "guest_moves_Å": 5.1, "film's_largest_move_Å": 4.7, "lesser_sites_passed": 3}], "film's_bonds_changed_at_the_end": {"broken": {"Si–H": 1, "N–H": 1}, "made": {"Si–N": 1, "N–H": 1}}, "lasting_change_in_the_film_eV": -3.55}}, "cell 2": {"search": "13 paths that a learned potential proposed, 259 pulls (28 of them drawing together atoms of the film that had lost a bond) and 20 bands met 157 sites and 42 converged saddles, in 13,756 force calls, of which the last 3,946 gained little or nothing.", "barrier_eV": {"r²SCAN": 2.34, "r²SCAN+rVV10": 2.35, "PBEsol": 2.46, "HSE06": 2.24, "DD-PBE0": 2.23}, "r²SCAN": {"lowest_site": {"film's_bonds_changed": {"broken": {"N–H": 1}}, "neighbours_Å": "H 1.67, N 2.00, O 2.17, N 2.19", "guest's_Bader_charge_e": 1.2, "cell's_moment_μB": 4.0, "guest's_Hirshfeld_moment_μB": 3.75, "highest_filled_level": {"over_the_film's_valence_edge_eV": 1.62, "share_on_the_guest": 0.78}, "film's_strain_energy_eV": 5.66, "atoms_within_3.6_Å_of_the_guest_xyz": "H -0.21 1.20 -1.15; N -0.58 -1.74 -0.81; O 0.48 -1.56 1.42; N 1.10 0.95 1.63; H 1.91 1.48 1.33; Si 0.06 -2.78 0.36; Si 1.47 -0.66 2.30; H 1.37 1.53 -2.00; O -1.38 1.13 2.55; Si 0.03 1.91 2.64; Si -1.57 -1.93 -2.13; H 2.32 -1.07 -2.44"}, "highest_top": {"distance_from_the_lowest_site_Å": 5.8, "film's_bonds_changed_since_then": {"broken": {"N–H": 1}, "made": {"N–H": 1}}, "neighbours_Å": "H 1.66, N 2.20, O 2.24", "guest's_Bader_charge_e": 1.27, "cell's_moment_μB": 4.0, "guest's_Hirshfeld_moment_μB": 3.87, "highest_filled_level": {"over_the_film's_valence_edge_eV": 0.47, "share_on_the_guest": 0.79}, "lowest_empty_level": {"over_the_film's_valence_edge_eV": 1.96, "share_on_the_guest": 0.72}, "film's_strain_energy_eV": 5.93, "atoms_within_3.6_Å_of_the_guest_xyz": "H -0.43 1.22 1.03; N 0.57 -1.58 -1.42; O 1.55 0.81 -1.40; Si 2.11 -0.77 -1.34; N 2.79 -0.79 0.23; H -2.93 -1.18 0.23; Si -0.26 -1.41 -2.92; N 1.03 -3.02 0.85; Si 2.32 -2.10 1.35; Si 0.93 -3.23 -0.76; H 0.31 2.45 2.51; N -1.92 -0.87 -2.88"}, "hops": [{"top_eV": 1.42, "neighbours_at_the_top_Å": "H 1.76, H 1.82, N 2.06", "next_site_eV": 1.0, "neighbours_there_Å": "H 2.01, H 2.02, N 2.09, N 2.12, H 2.25, N 2.69", "guest_moves_Å": 1.7, "film's_largest_move_Å": 2.0, "lesser_sites_passed": 1}, {"top_eV": 1.45, "neighbours_at_the_top_Å": "H 1.75, H 1.82, N 2.05", "next_site_eV": 0.11, "neighbours_there_Å": "H 1.64, N 2.06, O 2.21, N 2.28", "guest_moves_Å": 1.8, "film's_largest_move_Å": 2.0, "lesser_sites_passed": 1}, {"top_eV": 0.96, "neighbours_at_the_top_Å": "H 1.66, N 1.95, O 2.18", "next_site_eV": 0.34, "neighbours_there_Å": "H 1.66, N 2.02, O 2.17, H 2.21, N 2.27", "guest_moves_Å": 0.1, "film's_largest_move_Å": 2.4}, {"top_eV": 1.18, "neighbours_at_the_top_Å": "H 1.64, N 1.92", "next_site_eV": 1.0, "neighbours_there_Å": "H 1.66, N 2.04, O 2.27, N 2.44", "guest_moves_Å": 2.7, "film's_largest_move_Å": 1.5}, {"top_eV": 2.34, "neighbours_at_the_top_Å": "H 1.66, N 2.20, O 2.24", "next_site_eV": 1.35, "neighbours_there_Å": "H 1.63, O 2.05, O 2.10, O 2.20", "guest_moves_Å": 5.3, "film's_largest_move_Å": 5.5, "lesser_sites_passed": 2}, {"top_eV": 2.08, "neighbours_at_the_top_Å": "H 1.60, O 2.02, O 2.12, O 2.35", "next_site_eV": 1.76, "neighbours_there_Å": "H 1.61, O 2.09, O 2.09, O 2.23", "guest_moves_Å": 1.9, "film's_largest_move_Å": 3.9}], "film's_bonds_changed_at_the_end": {"broken": {"N–H": 1}, "made": {"N–H": 1}}, "lasting_change_in_the_film_eV": 2.59}}, "cell 3": {"search": "9 paths that a learned potential proposed, 371 pulls (24 of them drawing together atoms of the film that had lost a bond) and 13 bands met 153 sites and 36 converged saddles, in 14,607 force calls, of which the last 7,395 gained little or nothing.", "barrier_eV": {"r²SCAN": 2.92, "r²SCAN+rVV10": 2.88, "PBEsol": 2.46, "HSE06": 3.13, "DD-PBE0": 3.43}, "r²SCAN": {"lowest_site": {"film's_bonds_changed": {"broken": {"Si–C": 1}}, "neighbours_Å": "C 2.08, O 2.32, Si 2.49", "guest's_Bader_charge_e": 0.97, "cell's_moment_μB": 4.0, "guest's_Hirshfeld_moment_μB": 3.91, "highest_filled_level": {"over_the_film's_valence_edge_eV": 1.57, "share_on_the_guest": 0.87}, "lowest_empty_level": {"over_the_film's_valence_edge_eV": 4.38, "share_on_the_guest": 0.52}, "film's_strain_energy_eV": 2.68, "atoms_within_3.6_Å_of_the_guest_xyz": "C -1.27 -0.65 -1.51; O 1.33 -0.73 -1.76; Si -1.58 1.52 1.19; H -1.64 -1.64 -1.23; H -2.10 0.03 -1.66; N 1.77 0.37 2.13; Si -0.02 -0.69 -2.79; N 3.21 0.52 -0.17; Si 2.86 -0.16 -1.68; O -1.63 0.93 2.79; Si 3.09 -0.39 1.28; O -1.12 3.12 0.86; O 2.76 -1.96 0.96; O -0.08 -1.21 3.33"}, "highest_top": {"distance_from_the_lowest_site_Å": 4.7, "film's_bonds_changed_since_then": {"made": {"Si–C": 1}}, "neighbours_Å": "H 1.75, O 2.04", "guest's_Bader_charge_e": 0.8, "cell's_moment_μB": 4.0, "guest's_Hirshfeld_moment_μB": 3.9, "film's_strain_energy_eV": 2.2, "atoms_within_3.6_Å_of_the_guest_xyz": "H -0.58 1.57 -0.51; O 2.01 -0.34 -0.01; N -1.74 1.21 -0.13; H 0.41 0.92 -2.39; Si 2.27 1.19 0.93; O -2.01 -0.68 -1.76; H 0.33 1.06 2.61; Si -2.84 -0.10 -0.50; Si 2.36 -1.42 -1.26; O 1.27 -1.21 -2.51; N -2.82 -1.10 0.90; Si -2.08 2.16 1.21; C 1.35 1.45 2.71; O -1.44 -3.04 -0.07; C 0.88 1.76 -2.88; O 1.93 -2.91 -0.79"}, "hops": [{"top_eV": 1.86, "neighbours_at_the_top_Å": "C 1.84, O 2.13, Si 2.47, Si 2.49", "next_site_eV": 0.07, "neighbours_there_Å": "C 2.01, O 2.05, Si 2.39", "guest_moves_Å": 2.6, "film's_largest_move_Å": 2.4, "lesser_sites_passed": 2}, {"top_eV": 2.17, "neighbours_at_the_top_Å": "O 2.19, N 2.27, Si 2.37", "next_site_eV": 1.25, "neighbours_there_Å": "O 1.88, N 2.31, Si 2.48", "guest_moves_Å": 2.4, "film's_largest_move_Å": 1.6, "lesser_sites_passed": 1}, {"top_eV": 2.92, "neighbours_at_the_top_Å": "H 1.75, O 2.04", "next_site_eV": 0.63, "neighbours_there_Å": "H 1.67, N 2.02, H 2.13, O 2.15, O 2.50", "guest_moves_Å": 0.7, "film's_largest_move_Å": 2.6}, {"top_eV": 1.45, "neighbours_at_the_top_Å": "H 1.63, N 1.96", "next_site_eV": 0.77, "neighbours_there_Å": "H 1.64, N 2.04, H 2.08, O 2.21, O 2.23", "guest_moves_Å": 3.8, "film's_largest_move_Å": 4.3, "lesser_sites_passed": 3}, {"top_eV": 1.53, "neighbours_at_the_top_Å": "H 1.61, N 2.02, N 2.05, O 2.22, N 2.70", "next_site_eV": 0.74, "neighbours_there_Å": "H 1.64, O 2.08, N 2.09, N 2.13, N 2.17", "guest_moves_Å": 2.3, "film's_largest_move_Å": 2.9}, {"top_eV": 2.79, "neighbours_at_the_top_Å": "H 1.62, O 2.01, N 2.25, N 2.38", "next_site_eV": 2.45, "neighbours_there_Å": "H 1.66, O 2.03, N 2.13, C 2.43", "guest_moves_Å": 2.2, "film's_largest_move_Å": 2.1, "lesser_sites_passed": 1}], "film's_bonds_changed_at_the_end": {"broken": {"N–H": 1}, "made": {"Si–H": 1, "Si–C": 1}}, "lasting_change_in_the_film_eV": 1.69}}}, "doubts": ["Some of these results are doubtful; see the notes after them."], "notes_on_the_results": {"doubts": ["In cell 2 the guest leaves the film damaged, so a lower way probably exists, which may be a collective one.", "In cell 3 the guest leaves the film damaged, so a lower way probably exists, which may be a collective one."]}, "run_times": ["further relaxations at one charge, in r²SCAN at the searches' cutoff, in our DFT code, 3 runs (123 atoms): 137 to 155 s each on one H100.", "a stretch of the search for hops, in r²SCAN at the searches' cutoff, in our DFT code, 6 runs (123 atoms): 663 to 2,393 s each on one H100.", "searches for saddles and their ends with a learned potential, and not DFT, 6 runs (123 atoms): 285 to 692 s each on one shared H100.", "saddles from proposed paths, in r²SCAN at the searches' cutoff, in our DFT code, 3 runs (123 atoms): 319 to 507 s each on one H100.", "single points in r²SCAN, with the search for lower states, in our DFT code, 12 runs (122 to 123 atoms): 67 to 704 s each on 8 vCPUs (AMD EPYC 9755).", "single points in r²SCAN, then r²SCAN+rVV10, then PBEsol, with the search for lower states, in our DFT code, 8 runs (123 atoms): 202 to 352 s each on 8 vCPUs (AMD EPYC 9755).", "single points in HSE06, then DD-PBE0, with the search for lower states, in our DFT code, 8 runs (123 atoms): 29 to 51 s each on one H100.", "relaxations of the film with the guest taken out, in r²SCAN at the searches' cutoff, in our DFT code, 3 runs (122 atoms): 293 to 479 s each on 4 vCPUs (AMD EPYC 9755).", "bands that could complete a lower chain, in r²SCAN at the searches' cutoff, in our DFT code, 2 runs (123 atoms): 42 to 75 s each on one H100."]}